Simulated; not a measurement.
{"formula": "CuNb2O6", "space_group": "Pbcn", "property": "vacancy", "of": {"defect": "Cu vacancy", "charge": 0}, "method": {"name": "r²SCAN supercell, relaxed in a fixed cell", "program": "dft", "known_error": "In 25 pure metals the vacancy's energy was 0.3 eV from the measured one on average and up to 1.1 eV off, and five vacancies other than O's in compounds with a gap were 0.2 to 1.1 eV too low; no alloy or metallic compound was checked, and of magnetic compounds only two oxides, whose O vacancies were 0.3 and 0.9 eV too high."}, "notes": ["It is in an antiferromagnetic supercell of 144 atoms that repeats every 11.2 Å.", "In the compound the chemical potential of Cu is at most its element's, and wherever it is lower, the vacancy costs less by as much.", "Only the neutral defect was calculated, though in a crystal with a gap a charged one may cost less.", "The remaining notes are on the crystal's structure and ground state.", "r²SCAN can choose the wrong magnetic order, or give one to a crystal that really has none."], "caution": "Some of these results are doubtful; see the notes after them.", "structure": {"cell": {"a": 14.132, "b": 5.605, "c": 5.138}, "sites": [["Cu", "4c", 0, 0.1693, 0.25], ["Nb", "8d", 0.1594, 0.3152, 0.7106], ["O", "8d", 0.0843, 0.0901, 0.8448], ["O", "8d", 0.0919, 0.399, 0.3917], ["O", "8d", 0.2408, 0.3688, 0.0366]], "relaxed_in": "r²SCAN", "starting_structure": "a measured one from the Crystallography Open Database"}, "values": {"formation_energy_with_its_atom_put_in_its_element_eV": 3.65, "the_same_with_no_atom_moved_eV": 5.07, "element_as": "fcc Cu (space group Fm-3m)", "change_of_net_moment_muB": 3.0}, "ground_state": {"method": "r²SCAN", "program": "dft", "energy_above_hull_meV_per_atom": 6, "magnetic_order": "antiferromagnetic"}, "notes_on_the_results": {"notes": ["In the unrelaxed cell, electrons or holes crowd the bands, for which our own rough estimate has taken 0.15 eV off. Without such corrections, relaxing gains 1.57 eV.", "Relaxing moves the nearest atoms: 4 O by 0.12 to 0.26 Å outwards. The distances that shorten by 0.4 Å or more, to under 3.6 Å, are 2 Cu–O from 2.44 to 1.99 Å and 2 O–O from 3.30 to 2.89 Å.", "The crystal's gap in r²SCAN is 1.41 eV, and the vacancy leaves 2.0 empty states in it, about 0.7 eV above the valence band, and 2.0 empty states about 0.3 eV above the valence band.", "Many real oxides, nitrides and halides trap a hole on one or two anions beside a cation's vacancy, and a functional without exact exchange tends to spread it. So such a vacancy's empty levels may lie much deeper in the gap, and nothing here shows that it is a shallow acceptor.", "A learned potential (PET-OMat) gave DFT its first guess. It also pushed the atoms around this vacancy to look for other minima, and the lowest that it reached in that way led DFT to a higher form. From the undistorted crystal, DFT reached the same energy. Four further starting structures for DFT had a new bond between two of the vacancy's anions. Those gave no clearly lower form. Also relaxed: the same site from a pushed guess, 0.18 eV higher (its largest move is Cu's 1.60 Å and its shortest new contact is Cu–O at 1.74 Å); the same site from a starting structure with bonded anions, 0.24 eV higher (its largest move is O's 0.69 Å and its shortest new contact is O–O at 1.40 Å); the same site from a starting structure with bonded anions, 0.78 eV higher (its largest move is O's 1.02 Å and its shortest new contact is O–O at 1.40 Å); the same site from a starting structure with bonded anions, 1.58 eV higher; the same site from a starting structure with bonded anions, 3.02 eV higher.", "The remaining notes are on the crystal's structure and ground state.", "Without a U, the gap in r²SCAN of a compound with moments on an open d shell can be several times too narrow."]}, "run_times": {"this_property": ["Choice of a supercell: 2 s on 16 vCPUs (AMD EPYC).", "The learned potential PET-OMat, relaxations of a supercell with a vacancy (143 atoms, 1 defect position): 3.2 min on 16 vCPUs (Intel Xeon).", "r²SCAN relaxation in a fixed cell, 8 runs (4 k-points, spin-polarised): from 2.1 min (144 atoms, 6 steps) to 4.7 min (143 atoms, 6 steps) on 16 vCPUs (AMD EPYC), summing to 27 min.", "r²SCAN single point, 6 runs (spin-polarised): from 67 s (143 atoms, 4 k-points) to 5.6 min (143 atoms, 16 k-points) on 16 vCPUs (AMD EPYC), summing to 13 min.", "r²SCAN single point (36 atoms, 16 k-points, spin-polarised): 46 s on 4 vCPUs (AMD EPYC).", "Together these used 12 vCPU-hours.", "Its runs, timed or not, include those on the perfect crystal, but not any shared ones behind its element's energy."]}}